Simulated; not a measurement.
{"formula": "CuAl5Po8", "space_group": "C2", "property": "Bader charges", "method": {"name": "r²SCAN+rVV10, with Bader's analysis of the density", "program": "our DFT code", "known_error": "In our tests on over 100 crystals, our DFT code's and VASP's mean charges of an element differed by 0.01 e in the median, and by about 0.3 e at most, in perchlorates, where our DFT code's match a calculation with all the electrons."}, "notes": ["Sites are numbered by element in the order of the structure's list, and are given only where an element's atoms differ by 0.05 e or more.", "A Bader charge is not an oxidation state: in a salt it's usually smaller, and in an alloy it also counts how the atoms share the space.", "Our own script averages the atoms' charges, and gives any maximum of the density on a bond between two like atoms of a non-metal or metalloid to those atoms.", "The values leave out spin–orbit coupling.", "The remaining notes are on the crystal's structure and ground state.", "Nearly all the compounds of Po from which the hull is built are copies of like elements' compounds, so a missing competing phase is likelier than usual.", "Without spin–orbit coupling, the gap in r²SCAN+rVV10 of a compound of Pb, Bi or Po can be far wider than the real one, as it is in PbTe and Bi₂Te₃.", "With spin–orbit coupling a gap in r²SCAN+rVV10 is usually too narrow, so it needn't be nearer the real one than the gap without."], "structure": {"cell": {"a": 8.699, "b": 12.19, "c": 8.699, "beta": 90.08}, "sites": [["Cu", "2a", 0, 0, 0], ["Al", "2a", 0, 0.5131, 0], ["Al", "2b", 0, 0.5024, 0.5], ["Al", "2b", 0, 0.9901, 0.5], ["Al", "4c", 0.2368, 0.7515, 0.2473], ["Po", "4c", 0.0149, 0.3665, 0.2473], ["Po", "4c", 0.0256, 0.8686, 0.7573], ["Po", "4c", 0.2409, 0.1342, 0.0164], ["Po", "4c", 0.2461, 0.1359, 0.4776]], "relaxed_in": "r²SCAN+rVV10", "starting_structure": "a guess, made by putting other elements into another crystal's structure, with its cell estimated from like compounds, by learned potentials and a fit to DFT's volumes"}, "values": {"mean_charges_e": {"Cu": 0.12, "Al": 1.72, "Po": -1.09}, "charges_of_unlike_sites_e": {"Po1": -1.15, "Po2": -1.02, "Po3": -1.01, "Po4": -1.17}, "mean_basin_volumes_Å3": {"Cu": 18.6, "Al": 11.4, "Po": 48.2}}, "ground_state": {"method": "r²SCAN+rVV10", "program": "our DFT code", "energy_above_hull_meV_per_atom": 24, "magnetic_order": "none"}, "run_times": {"this_property": ["Our DFT code, r²SCAN+rVV10 single point with Bader charges (14 atoms, 90 k-points): 45 s on 16 vCPUs (Intel Xeon)."]}}